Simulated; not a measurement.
{"formula": "MnS2", "space_group": "Pa-3", "property": "the elastic constants, and the bulk, shear and Young's moduli", "method": {"name": "small strains, starting from the crystal as relaxed in BLYP", "program": "our DFT code", "run_in": "BLYP", "as_run": ["Our DFT code strained the relaxed crystal, in BLYP."], "in_general": "The cell is strained slightly along each independent direction, its atoms are relaxed, and the elastic constants are read from the stresses, in the ground state's own method and magnetic order. The moduli are Hill's means for a dense polycrystal at 0 K. They say how a perfect crystal gives at first, and nothing of when it yields or breaks. Our DFT code, VASP or ABINIT gives the forces and stresses, and our own scripts fit the constants to them. Outside our DFT code they also relax the atoms, and they correct VASP's stress for its cutoff."}, "notes": ["Our DFT code strained the relaxed crystal, in BLYP."], "values": {"bulk_modulus_in_GPa": 49, "shear_modulus_in_GPa": 31, "Young's_modulus_in_GPa": 78}, "structure": {"cell": {"a": 6.16}, "sites": [["Mn", "4a", 0, 0, 0], ["S", "8c", 0.3997, 0.3997, 0.3997]], "relaxed_in": "BLYP", "starting_structure": "a measured one from the Crystallography Open Database"}, "notes_on_the_results": {"notes": ["Elastic constants in GPa (atoms relaxed under strains of about 1%, averaged over magnetic domains): C₁₁ = 86.2, C₁₂ = 29.7, C₄₄ = 33.8.", "A polycrystal, by Hill's mean: bulk modulus 48.5 GPa, shear modulus 31.4 GPa, Young's modulus 77.6 GPa, Poisson's ratio 0.23."]}, "run_times": {"this_calculation": ["Our DFT code, BLYP relaxation in a fixed cell for the elastic constants, 7 runs (24 atoms, 500 k-points, spin-polarised): from 93 s (3 steps) to 7.4 min (6 steps) on 16 vCPUs, summing to 34 min."]}}